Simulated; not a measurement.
{"material": "monolayer PbI₂ on Rh(100)", "family": "contacts to monolayer semiconductors", "design": {"channel": "PbI2", "contact": "Rh", "face": "(100)"}, "system": "monolayer PbI₂ on Rh(100)", "channel": "PbI₂", "contact": "Rh", "contact_structure": "fcc", "contact_face": "(100)", "method": "One unstrained sheet on a slab of the contact, relaxed in r²SCAN+rVV10 by our DFT code, with 0.1 eV of Gaussian smearing, from a structure that the learned potential PET-MAD had chosen and relaxed. The Fermi level and the electrostatic potential are from r²SCAN+rVV10 single points in our DFT code. The work of separation is from r²SCAN+rVV10 single points on the whole and its two parts, in our DFT code. The free sheet's HSE06 band edges, from our DFT code, with spin–orbit shifts from HSE06 runs with and without the coupling in our DFT code, are placed by the electrostatic potential at the sheet's innermost atoms. The values are the cells' weighted mean. The check against measurements used spin–orbit shifts from r²SCAN+rVV10 in VASP, and wasn't repeated with the shifts that are used here.", "check_against_measurements": {"summary": "Against published spectra of 18 monolayers on clean conductors (such as those of Bruix et al.), hole barriers were 0.20 eV off (root mean square, and 0.64 at worst), and the change from one channel to another 0.13 eV off, while three monolayer transistors' electron barriers (Xing et al. and Liu et al.) were 0.16 to 0.63 eV under the calculated ones. The change from one contact to another is much less sure: in those spectra it was 0.23 eV off, no better than predicting no change (0.20), and in devices, mostly of thicker flakes that were calculated as one sheet, it was 0.34 eV off against 0.42, a gain that rests on one laboratory's series, with only 5 of 14 large calculated changes measured at half their size or more. One more measured contact gave no result, as its relaxation didn't settle. A later comparison, with one spectrum each of MoSSe, WSSe, PtTe₂, phosphorene, arsenene and PbI₂ (such as that of Sakano et al.), was worse: their hole barriers were 0.38 eV off (0.73 for phosphorene), and a change of channel 0.41 eV, against 0.73 for predicting none. Beyond those, only the dichalcogenides of Mo and W, PtSe₂, InSe and GaSe were compared. The other properties, the metallic compounds and most of the other contacts weren't.", "properties": {"electron barrier": {"bar": "missed, with an error of 0.23 eV in a change of contact in spectra, against 0.20 for predicting no change, though it met the bar in devices and, over all the spectra, for a change of channel", "least_change_taken_as_resolved": "0.45 eV"}, "hole barrier": {"bar": "missed, with an error of 0.23 eV in a change of contact in spectra, against 0.20 for predicting no change, though it met the bar in devices and, over all the spectra, for a change of channel", "least_change_taken_as_resolved": "0.45 eV"}}, "failed": {"a barrier's change between two contacts, against spectra": "an error in a change of 0.23 eV, against a bar of 0.40 and 0.20 for predicting no change, though it beat that against devices"}}, "limits": "This is an ideal, clean and static contact to an undoped sheet, unlike a metal that is evaporated straight onto one. The free sheet's edges are moved rigidly, which leaves out the contact's screening of the gap and the mixing of their states. Barriers read from transistors can be far lower. Only pure Fe, Co and Ni have spin, and no charge density wave is looked for, though a contact's free top layer can relax into one. The sheet can shift one thin slab's work function by up to about 0.3 eV.", "caution": "Some of these results are doubtful; see the notes after them.", "definitions": "The electron barrier is the sheet's conduction edge less the Fermi level, and the hole barrier the Fermi level less its valence edge. The spacing is between the two facing planes of atoms. The work of separation parts the two without letting either relax.", "free_sheet": {"structure": "1T", "lattice_A": [4.556, 4.556], "ionisation_energy_eV": 6.732, "electron_affinity_eV": 4.278}, "values": {"electron_barrier_eV": 1.171, "hole_barrier_eV": 1.283, "work_function_of_slab_underside_eV": 5.197, "vacuum_level_change_on_adding_sheet_eV": 0.026, "rigid_work_of_separation_J_per_m2": 1.987, "spacing_between_outer_planes_A": 2.347}, "cells": [{"contact_thickness": "5 planes", "contact_strains": [0.0207, -0.0179], "area_A2": 107.84, "weight": 0.5, "values": {"electron_barrier_eV": 1.176, "hole_barrier_eV": 1.278, "work_function_of_slab_underside_eV": 5.208, "vacuum_level_change_on_adding_sheet_eV": 0.017, "rigid_work_of_separation_J_per_m2": 1.982, "spacing_between_outer_planes_A": 2.352}, "largest_force_eV_per_A": 0.039, "structure_from_learned_potential": {"cell_A": [[0.0, 7.891, 0.0], [-13.667, 0.0, 0.0], [0.0, 0.0, 28.295]], "symbols": ["I", "Pb", "I", "I", "Pb", "I", "I", "Pb", "I", "I", "Pb", "I", "I", "Pb", "I", "I", "Pb", "I", "Rh", "Rh", "Rh", "Rh", "Rh", "Rh", "Rh", "Rh", "Rh", "Rh", "Rh", "Rh", "Rh", "Rh", "Rh", "Rh", "Rh", "Rh", "Rh", "Rh", "Rh", "Rh", "Rh", "Rh", "Rh", "Rh", "Rh", "Rh", "Rh", "Rh", "Rh", "Rh", "Rh", "Rh", "Rh", "Rh", "Rh", "Rh", "Rh", "Rh", "Rh", "Rh", "Rh", "Rh", "Rh", "Rh", "Rh", "Rh", "Rh", "Rh", "Rh", "Rh", "Rh", "Rh", "Rh", "Rh", "Rh", "Rh", "Rh", "Rh", "Rh", "Rh", "Rh", "Rh", "Rh", "Rh", "Rh", "Rh", "Rh", "Rh", "Rh", "Rh", "Rh", "Rh", "Rh"], "positions_A": [[-18.184, 6.248, 21.086], [-18.353, 8.816, 19.058], [-16.271, 6.605, 16.873], [-20.797, 9.934, 20.457], [-20.75, 12.91, 19.434], [-18.79, 11.307, 16.971], [-13.602, 5.514, 20.552], [-14.07, 8.323, 19.322], [-12.365, 7.115, 16.621], [-16.094, 9.922, 21.295], [-16.19, 12.389, 19.322], [-15.112, 10.363, 16.847], [-9.534, 6.09, 20.521], [-9.59, 9.123, 16.698], [-6.482, 7.41, 16.848], [-11.586, 9.801, 19.823], [-12.115, 11.622, 16.769], [-8.891, 12.401, 16.81], [-10.946, 5.238, 14.462], [-8.174, 5.279, 14.428], [-5.464, 5.264, 14.465], [-2.734, 5.244, 14.473], [0.003, 5.242, 14.473], [-10.939, 2.611, 14.487], [-8.221, 2.618, 14.5], [-5.511, 2.617, 14.482], [-2.772, 2.632, 14.476], [0.048, 2.634, 14.524], [-10.894, 0.004, 14.496], [-8.214, 0.001, 14.506], [-5.422, 0.016, 14.468], [-2.736, 0.019, 14.472], [-0.038, 0.016, 14.446], [-12.3, 6.576, 12.63], [-9.567, 6.576, 12.63], [-6.834, 6.576, 12.63], [-4.1, 6.576, 12.63], [-1.367, 6.576, 12.63], [-12.3, 3.945, 12.63], [-9.567, 3.945, 12.63], [-6.834, 3.945, 12.63], [-4.1, 3.945, 12.63], [-1.367, 3.945, 12.63], [-12.3, 1.315, 12.63], [-9.567, 1.315, 12.63], [-6.834, 1.315, 12.63], [-4.1, 1.315, 12.63], [-1.367, 1.315, 12.63], [0.0, 0.0, 10.727], [-10.934, 0.0, 10.727], [-8.2, 0.0, 10.727], [-5.467, 0.0, 10.727], [-2.733, 0.0, 10.727], [0.0, 5.26, 10.727], [-10.934, 5.26, 10.727], [-8.2, 5.26, 10.727], [-5.467, 5.26, 10.727], [-2.733, 5.26, 10.727], [0.0, 2.63, 10.727], [-10.934, 2.63, 10.727], [-8.2, 2.63, 10.727], [-5.467, 2.63, 10.727], [-2.733, 2.63, 10.727], [-1.367, 1.315, 8.815], [-12.3, 1.315, 8.815], [-9.567, 1.315, 8.815], [-6.834, 1.315, 8.815], [-4.1, 1.315, 8.815], [-1.367, 6.576, 8.815], [-12.3, 6.576, 8.815], [-9.567, 6.576, 8.815], [-6.834, 6.576, 8.815], [-4.1, 6.576, 8.815], [-1.367, 3.945, 8.815], [-12.3, 3.945, 8.815], [-9.567, 3.945, 8.815], [-6.834, 3.945, 8.815], [-4.1, 3.945, 8.815], [-2.733, 2.63, 7.0], [0.0, 2.63, 7.0], [-10.934, 2.63, 7.0], [-8.2, 2.63, 7.0], [-5.467, 2.63, 7.0], [-2.733, 0.0, 7.0], [0.0, 0.0, 7.0], [-10.934, 0.0, 7.0], [-8.2, 0.0, 7.0], [-5.467, 0.0, 7.0], [-2.733, 5.26, 7.0], [0.0, 5.26, 7.0], [-10.934, 5.26, 7.0], [-8.2, 5.26, 7.0], [-5.467, 5.26, 7.0]]}, "structure_after_dft": {"cell_A": [[0.0, 7.891, 0.0], [-13.667, 0.0, 0.0], [0.0, 0.0, 28.295]], "symbols": ["I", "Pb", "I", "I", "Pb", "I", "I", "Pb", "I", "I", "Pb", "I", "I", "Pb", "I", "I", "Pb", "I", "Rh", "Rh", "Rh", "Rh", "Rh", "Rh", "Rh", "Rh", "Rh", "Rh", "Rh", "Rh", "Rh", "Rh", "Rh", "Rh", "Rh", "Rh", "Rh", "Rh", "Rh", "Rh", "Rh", "Rh", "Rh", "Rh", "Rh", "Rh", "Rh", "Rh", "Rh", "Rh", "Rh", "Rh", "Rh", "Rh", "Rh", "Rh", "Rh", "Rh", "Rh", "Rh", "Rh", "Rh", "Rh", "Rh", "Rh", "Rh", "Rh", "Rh", "Rh", "Rh", "Rh", "Rh", "Rh", "Rh", "Rh", "Rh", "Rh", "Rh", "Rh", "Rh", "Rh", "Rh", "Rh", "Rh", "Rh", "Rh", "Rh", "Rh", "Rh", "Rh", "Rh", "Rh", "Rh"], "positions_A": [[-18.272, 6.497, 20.891], [-18.227, 9.001, 18.812], [-16.319, 6.567, 16.844], [-20.625, 9.989, 20.413], [-20.936, 12.97, 19.484], [-19.122, 11.57, 16.87], [-13.663, 5.415, 20.336], [-14.115, 8.293, 19.227], [-12.456, 7.084, 16.538], [-16.041, 9.922, 21.263], [-16.356, 12.39, 19.331], [-15.352, 10.362, 16.901], [-9.564, 5.77, 21.053], [-9.48, 9.32, 16.611], [-6.497, 7.551, 16.862], [-11.558, 9.579, 19.788], [-12.269, 11.583, 16.69], [-9.24, 12.932, 16.917], [-10.939, 5.242, 14.469], [-8.17, 5.257, 14.485], [-5.482, 5.272, 14.47], [-2.723, 5.239, 14.478], [0.01, 5.253, 14.487], [-10.931, 2.624, 14.47], [-8.207, 2.635, 14.434], [-5.472, 2.597, 14.46], [-2.78, 2.646, 14.463], [0.022, 2.629, 14.476], [-10.888, 0.029, 14.521], [-8.211, 0.011, 14.477], [-5.422, 0.014, 14.464], [-2.738, 0.036, 14.46], [-0.065, 0.047, 14.435], [-12.3, 6.576, 12.63], [-9.567, 6.576, 12.63], [-6.834, 6.576, 12.63], [-4.1, 6.576, 12.63], [-1.367, 6.576, 12.63], [-12.3, 3.945, 12.63], [-9.567, 3.945, 12.63], [-6.834, 3.945, 12.63], [-4.1, 3.945, 12.63], [-1.367, 3.945, 12.63], [-12.3, 1.315, 12.63], [-9.567, 1.315, 12.63], [-6.834, 1.315, 12.63], [-4.1, 1.315, 12.63], [-1.367, 1.315, 12.63], [0.0, 0.0, 10.732], [-10.934, 0.0, 10.732], [-8.2, 0.0, 10.732], [-5.467, 0.0, 10.732], [-2.733, 0.0, 10.732], [0.0, 5.26, 10.732], [-10.934, 5.26, 10.732], [-8.2, 5.26, 10.732], [-5.467, 5.26, 10.732], [-2.733, 5.26, 10.732], [0.0, 2.63, 10.732], [-10.934, 2.63, 10.732], [-8.2, 2.63, 10.732], [-5.467, 2.63, 10.732], [-2.733, 2.63, 10.732], [-1.367, 1.315, 8.826], [-12.3, 1.315, 8.826], [-9.567, 1.315, 8.826], [-6.834, 1.315, 8.826], [-4.1, 1.315, 8.826], [-1.367, 6.576, 8.826], [-12.3, 6.576, 8.826], [-9.567, 6.576, 8.826], [-6.834, 6.576, 8.826], [-4.1, 6.576, 8.826], [-1.367, 3.945, 8.826], [-12.3, 3.945, 8.826], [-9.567, 3.945, 8.826], [-6.834, 3.945, 8.826], [-4.1, 3.945, 8.826], [-2.733, 2.63, 7.015], [0.0, 2.63, 7.015], [-10.934, 2.63, 7.015], [-8.2, 2.63, 7.015], [-5.467, 2.63, 7.015], [-2.733, 0.0, 7.015], [0.0, 0.0, 7.015], [-10.934, 0.0, 7.015], [-8.2, 0.0, 7.015], [-5.467, 0.0, 7.015], [-2.733, 5.26, 7.015], [0.0, 5.26, 7.015], [-10.934, 5.26, 7.015], [-8.2, 5.26, 7.015], [-5.467, 5.26, 7.015]]}}, {"contact_thickness": "6 planes", "contact_strains": [0.0207, -0.0179], "area_A2": 107.84, "weight": 0.5, "values": {"electron_barrier_eV": 1.166, "hole_barrier_eV": 1.288, "work_function_of_slab_underside_eV": 5.186, "vacuum_level_change_on_adding_sheet_eV": 0.036, "rigid_work_of_separation_J_per_m2": 1.993, "spacing_between_outer_planes_A": 2.343}, "largest_force_eV_per_A": 0.036, "structure_from_learned_potential": {"cell_A": [[0.0, 7.891, 0.0], [-13.667, 0.0, 0.0], [0.0, 0.0, 30.126]], "symbols": ["I", "Pb", "I", "I", "Pb", "I", "I", "Pb", "I", "I", "Pb", "I", "I", "Pb", "I", "I", "Pb", "I", "Rh", "Rh", "Rh", "Rh", "Rh", "Rh", "Rh", "Rh", "Rh", "Rh", "Rh", "Rh", "Rh", "Rh", "Rh", "Rh", "Rh", "Rh", "Rh", "Rh", "Rh", "Rh", "Rh", "Rh", "Rh", "Rh", "Rh", "Rh", "Rh", "Rh", "Rh", "Rh", "Rh", "Rh", "Rh", "Rh", "Rh", "Rh", "Rh", "Rh", "Rh", "Rh", "Rh", "Rh", "Rh", "Rh", "Rh", "Rh", "Rh", "Rh", "Rh", "Rh", "Rh", "Rh", "Rh", "Rh", "Rh", "Rh", "Rh", "Rh", "Rh", "Rh", "Rh", "Rh", "Rh", "Rh", "Rh", "Rh", "Rh", "Rh", "Rh", "Rh", "Rh", "Rh", "Rh", "Rh", "Rh", "Rh", "Rh", "Rh", "Rh", "Rh", "Rh", "Rh", "Rh", "Rh", "Rh", "Rh", "Rh", "Rh"], "positions_A": [[-18.261, 6.16, 23.012], [-18.462, 8.751, 20.998], [-16.295, 6.604, 18.761], [-20.906, 9.863, 22.411], [-20.76, 12.807, 21.312], [-18.775, 11.228, 18.914], [-13.698, 5.508, 22.478], [-14.052, 8.318, 21.189], [-12.393, 7.09, 18.519], [-16.178, 9.85, 23.126], [-16.255, 12.37, 21.208], [-15.098, 10.369, 18.739], [-9.582, 6.111, 22.173], [-9.598, 9.012, 18.634], [-6.508, 7.316, 18.732], [-11.61, 9.805, 21.806], [-12.091, 11.612, 18.686], [-8.819, 12.212, 18.645], [-10.94, 5.232, 16.364], [-8.174, 5.295, 16.325], [-5.457, 5.26, 16.365], [-2.723, 5.243, 16.378], [0.013, 5.245, 16.372], [-10.944, 2.603, 16.392], [-8.227, 2.62, 16.435], [-5.506, 2.619, 16.391], [-2.769, 2.634, 16.376], [0.05, 2.638, 16.43], [-10.9, -0.003, 16.403], [-8.219, 0.008, 16.405], [-5.438, 0.016, 16.368], [-2.752, 0.022, 16.37], [-0.045, 0.019, 16.35], [-12.3, 6.576, 14.533], [-9.567, 6.576, 14.533], [-6.834, 6.576, 14.533], [-4.1, 6.576, 14.533], [-1.367, 6.576, 14.533], [-12.3, 3.945, 14.533], [-9.567, 3.945, 14.533], [-6.834, 3.945, 14.533], [-4.1, 3.945, 14.533], [-1.367, 3.945, 14.533], [-12.3, 1.315, 14.533], [-9.567, 1.315, 14.533], [-6.834, 1.315, 14.533], [-4.1, 1.315, 14.533], [-1.367, 1.315, 14.533], [0.0, 0.0, 12.634], [-10.934, 0.0, 12.634], [-8.2, 0.0, 12.634], [-5.467, 0.0, 12.634], [-2.733, 0.0, 12.634], [0.0, 5.26, 12.634], [-10.934, 5.26, 12.634], [-8.2, 5.26, 12.634], [-5.467, 5.26, 12.634], [-2.733, 5.26, 12.634], [0.0, 2.63, 12.634], [-10.934, 2.63, 12.634], [-8.2, 2.63, 12.634], [-5.467, 2.63, 12.634], [-2.733, 2.63, 12.634], [-1.367, 1.315, 10.718], [-12.3, 1.315, 10.718], [-9.567, 1.315, 10.718], [-6.834, 1.315, 10.718], [-4.1, 1.315, 10.718], [-1.367, 6.576, 10.718], [-12.3, 6.576, 10.718], [-9.567, 6.576, 10.718], [-6.834, 6.576, 10.718], [-4.1, 6.576, 10.718], [-1.367, 3.945, 10.718], [-12.3, 3.945, 10.718], [-9.567, 3.945, 10.718], [-6.834, 3.945, 10.718], [-4.1, 3.945, 10.718], [-2.733, 2.63, 8.816], [0.0, 2.63, 8.816], [-10.934, 2.63, 8.816], [-8.2, 2.63, 8.816], [-5.467, 2.63, 8.816], [-2.733, 0.0, 8.816], [0.0, 0.0, 8.816], [-10.934, 0.0, 8.816], [-8.2, 0.0, 8.816], [-5.467, 0.0, 8.816], [-2.733, 5.26, 8.816], [0.0, 5.26, 8.816], [-10.934, 5.26, 8.816], [-8.2, 5.26, 8.816], [-5.467, 5.26, 8.816], [-4.1, 3.945, 7.0], [-1.367, 3.945, 7.0], [-12.3, 3.945, 7.0], [-9.567, 3.945, 7.0], [-6.834, 3.945, 7.0], [-4.1, 1.315, 7.0], [-1.367, 1.315, 7.0], [-12.3, 1.315, 7.0], [-9.567, 1.315, 7.0], [-6.834, 1.315, 7.0], [-4.1, 6.576, 7.0], [-1.367, 6.576, 7.0], [-12.3, 6.576, 7.0], [-9.567, 6.576, 7.0], [-6.834, 6.576, 7.0]]}, "structure_after_dft": {"cell_A": [[0.0, 7.891, 0.0], [-13.667, 0.0, 0.0], [0.0, 0.0, 30.126]], "symbols": ["I", "Pb", "I", "I", "Pb", "I", "I", "Pb", "I", "I", "Pb", "I", "I", "Pb", "I", "I", "Pb", "I", "Rh", "Rh", "Rh", "Rh", "Rh", "Rh", "Rh", "Rh", "Rh", "Rh", "Rh", "Rh", "Rh", "Rh", "Rh", "Rh", "Rh", "Rh", "Rh", "Rh", "Rh", "Rh", "Rh", "Rh", "Rh", "Rh", "Rh", "Rh", "Rh", "Rh", "Rh", "Rh", "Rh", "Rh", "Rh", "Rh", "Rh", "Rh", "Rh", "Rh", "Rh", "Rh", "Rh", "Rh", "Rh", "Rh", "Rh", "Rh", "Rh", "Rh", "Rh", "Rh", "Rh", "Rh", "Rh", "Rh", "Rh", "Rh", "Rh", "Rh", "Rh", "Rh", "Rh", "Rh", "Rh", "Rh", "Rh", "Rh", "Rh", "Rh", "Rh", "Rh", "Rh", "Rh", "Rh", "Rh", "Rh", "Rh", "Rh", "Rh", "Rh", "Rh", "Rh", "Rh", "Rh", "Rh", "Rh", "Rh", "Rh", "Rh"], "positions_A": [[-18.252, 6.404, 22.765], [-18.235, 8.926, 20.688], [-16.326, 6.53, 18.745], [-20.636, 9.867, 22.311], [-20.948, 12.858, 21.414], [-19.105, 11.506, 18.787], [-13.654, 5.329, 22.2], [-14.127, 8.189, 21.092], [-12.444, 6.956, 18.344], [-15.987, 9.824, 23.132], [-16.356, 12.304, 21.194], [-15.316, 10.309, 18.762], [-9.574, 5.603, 23.011], [-9.454, 9.29, 18.49], [-6.489, 7.484, 18.745], [-11.532, 9.415, 21.617], [-12.23, 11.51, 18.613], [-9.227, 12.908, 18.835], [-10.935, 5.237, 16.364], [-8.177, 5.252, 16.382], [-5.48, 5.266, 16.356], [-2.725, 5.237, 16.365], [0.004, 5.253, 16.384], [-10.928, 2.62, 16.357], [-8.203, 2.633, 16.319], [-5.473, 2.603, 16.352], [-2.783, 2.643, 16.354], [0.027, 2.63, 16.377], [-10.881, 0.026, 16.408], [-8.206, 0.004, 16.362], [-5.425, 0.013, 16.355], [-2.743, 0.028, 16.35], [-0.071, 0.052, 16.323], [-12.3, 6.576, 14.518], [-9.567, 6.576, 14.518], [-6.834, 6.576, 14.518], [-4.1, 6.576, 14.518], [-1.367, 6.576, 14.518], [-12.3, 3.945, 14.518], [-9.567, 3.945, 14.518], [-6.834, 3.945, 14.518], [-4.1, 3.945, 14.518], [-1.367, 3.945, 14.518], [-12.3, 1.315, 14.518], [-9.567, 1.315, 14.518], [-6.834, 1.315, 14.518], [-4.1, 1.315, 14.518], [-1.367, 1.315, 14.518], [0.0, 0.0, 12.634], [-10.934, 0.0, 12.634], [-8.2, 0.0, 12.634], [-5.467, 0.0, 12.634], [-2.733, 0.0, 12.634], [0.0, 5.26, 12.634], [-10.934, 5.26, 12.634], [-8.2, 5.26, 12.634], [-5.467, 5.26, 12.634], [-2.733, 5.26, 12.634], [0.0, 2.63, 12.634], [-10.934, 2.63, 12.634], [-8.2, 2.63, 12.634], [-5.467, 2.63, 12.634], [-2.733, 2.63, 12.634], [-1.367, 1.315, 10.73], [-12.3, 1.315, 10.73], [-9.567, 1.315, 10.73], [-6.834, 1.315, 10.73], [-4.1, 1.315, 10.73], [-1.367, 6.576, 10.73], [-12.3, 6.576, 10.73], [-9.567, 6.576, 10.73], [-6.834, 6.576, 10.73], [-4.1, 6.576, 10.73], [-1.367, 3.945, 10.73], [-12.3, 3.945, 10.73], [-9.567, 3.945, 10.73], [-6.834, 3.945, 10.73], [-4.1, 3.945, 10.73], [-2.733, 2.63, 8.839], [0.0, 2.63, 8.839], [-10.934, 2.63, 8.839], [-8.2, 2.63, 8.839], [-5.467, 2.63, 8.839], [-2.733, 0.0, 8.839], [0.0, 0.0, 8.839], [-10.934, 0.0, 8.839], [-8.2, 0.0, 8.839], [-5.467, 0.0, 8.839], [-2.733, 5.26, 8.839], [0.0, 5.26, 8.839], [-10.934, 5.26, 8.839], [-8.2, 5.26, 8.839], [-5.467, 5.26, 8.839], [-4.1, 3.945, 7.028], [-1.367, 3.945, 7.028], [-12.3, 3.945, 7.028], [-9.567, 3.945, 7.028], [-6.834, 3.945, 7.028], [-4.1, 1.315, 7.028], [-1.367, 1.315, 7.028], [-12.3, 1.315, 7.028], [-9.567, 1.315, 7.028], [-6.834, 1.315, 7.028], [-4.1, 6.576, 7.028], [-1.367, 6.576, 7.028], [-12.3, 6.576, 7.028], [-9.567, 6.576, 7.028], [-6.834, 6.576, 7.028]]}}], "notes_on_the_results": {"notes": ["a bond in the sheet has changed by over 10%, so the barriers only say where the free sheet's edges would lie"]}, "run_times": ["starting structure from the learned potential PET-MAD, 2 runs (93 to 108 atoms): 131 to 165 s each on 16 vCPUs (AMD EPYC).", "r²SCAN+rVV10 relaxation in our DFT code (93 atoms): 2,154 s on 16 vCPUs (Intel Xeon).", "r²SCAN+rVV10 single point in our DFT code, 2 runs (93 to 108 atoms): 211 to 256 s each on 60 vCPUs (AMD EPYC, Intel Xeon).", "r²SCAN+rVV10 single points on the whole and its two parts in our DFT code (93 atoms): 333 s on 16 vCPUs (AMD EPYC).", "r²SCAN+rVV10 relaxation in our DFT code (108 atoms): 1,038 s on 60 vCPUs (AMD EPYC).", "r²SCAN+rVV10 single points on the whole and its two parts in our DFT code (108 atoms): 230 s on 60 vCPUs (AMD EPYC).", "HSE06 run on the free sheet of PbI₂ for its spin–orbit shifts, without the coupling, started from r²SCAN, in our DFT code (3 atoms): 760 s on 16 vCPUs (Intel Xeon).", "HSE06 run on the free sheet of PbI₂ for its spin–orbit shifts, with the coupling, started from r²SCAN, in our DFT code (3 atoms): 3,174 s on 16 vCPUs (Intel Xeon)."]}